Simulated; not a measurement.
{"formula": "FeRh5Zn2", "space_group": "I4/mmm", "property": "magnetocrystalline anisotropy and orbital moments", "method": {"name": "r²SCAN with spin–orbit coupling, in the projected form, by second variation, summed by tetrahedra", "program": "dft", "known_error": "On 20 ferromagnetic metals in our tests, given their measured structures and orders, it had the measured easy direction for 16 and the anisotropy constant within a factor of two for 10, but another order can reverse its sign. r²SCAN has no unique form for spins that can tilt. On 60 random magnets with small cells, in the DFT code but with smearing, older PAW data and coarser k-meshes, the spin–orbit part in its multicollinear form, which we trust less, differed from the projected form's by a median of 21%, and had the other sign for 6. In the projected form, second variation came within 10% of self-consistent runs for 56 of the 58 of those that had both."}, "notes": ["The anisotropy is for 0 K, and includes the dipolar energy. We haven't tested the orbital moments against measurements.", "An element's sites are numbered as they come in the structure.", "The remaining notes are on the crystal's structure and ground state.", "r²SCAN puts the magnetic metals Cr, Fe and Co too low in energy beside many of their compounds, so one that has been made can seem unstable, most of all where that element is among its competing phases.", "r²SCAN can give a metal moments that are too large, or that the real one lacks, and can choose the wrong order."], "values": {"anisotropy_constant_MJ_per_m3": -1.28, "anisotropy_energy_meV_per_magnetic_atom": -0.86, "easy_plane_at_right_angles_to": "c", "direction_is_clear_of_the_k_point_error": true, "orbital_moments_μB": {"spins along c": {"Fe": 0.054, "Rh1": -0.006, "Rh2": 0.01}, "spins along a": {"Fe": 0.056, "Rh1": -0.014, "Rh2": 0.01}}}, "structure": {"cell": {"a": 3.892, "c": 14.198}, "sites": [["Fe", "2a", 0, 0, 0], ["Rh", "2b", 0, 0, 0.5], ["Rh", "8g", 0, 0.5, 0.1259], ["Zn", "4e", 0, 0, 0.2492]], "relaxed_in": "r²SCAN", "starting_structure": "a calculated one from the Alexandria database"}, "ground_state": {"method": "r²SCAN", "program": "dft", "energy_above_hull_meV_per_atom": 74, "magnetic_order": "antiferromagnetic"}, "notes_on_the_results": {"notes": ["In the calculated order, spins are parallel out to 5.50 Å, and opposed in all of the Fe–Fe pairs at 7.61 Å and in none at 7.78 Å. The real crystal's pattern can be another.", "Spin–orbit coupling is added to the collinear state by second variation. In r²SCAN the spin moments within atomic spheres are Fe ±3.40, Rh1 ±0.06, Rh2 ±0.18 μB.", "The spins lie in the plane at right angles to c. Along c they cost 0.86 meV per magnetic atom more, so K = −1.28 MJ/m³, to within about 0.07 from the k-points and how they are summed.", "In meV per magnetic atom, the energy along a less that along c is made of −0.69 from spin–orbit coupling in second variation with smearing, −0.09 from removing the smearing and −0.08 from the dipolar fields between the atoms (without a sample's shape). Half the change in each element's spin–orbit energy is Fe −0.09, Rh −0.55, Zn −0.01. That splits what two elements cause together equally between them, and would add up to the first part if second order were exact.", "Orbital moments are means over a site's atoms, projected on orthogonalised (Löwdin) atomic orbitals, in second variation, and positive where parallel to the atom's spin.", "The dipolar part is summed over the spin density of the run without spin–orbit coupling. It leaves out each atom's field on itself, taking an atom to be all the points that lie nearest to it.", "In its projected form, r²SCAN sees the spin density only along the direction that is being tested, so a tilt of the spins away from that direction has no exchange field.", "The finest k-mesh has 5,400 points. The directions' energies are summed on it by tetrahedra, which have no smearing but converge more slowly with the k-mesh. The density, the spin and orbital moments and the elements' shares have a Gaussian smearing of 0.1 eV. The PAW data and the cutoff, of 561 eV, are the defaults of the DFT code."]}, "run_times": {"this_property": ["r²SCAN single point (16 atoms, 200 k-points, spin-polarised): 10 s on 8 vCPUs (Intel Xeon).", "NumPy and SciPy, dipolar sum over the spin density: 3 s on 8 vCPUs (Intel Xeon).", "r²SCAN single point with force-theorem magnetic anisotropy, continued from the converged state, 2 runs (16 atoms, 200 k-points, spin-polarised): 2.9 min (1,600-point k-mesh for the non-self-consistent bands) and 8.5 min (5,400-point k-mesh for the non-self-consistent bands) on 8 vCPUs (Intel Xeon).", "Together these used 93 vCPU-minutes."]}}